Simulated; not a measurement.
{"formula": "Sc6MnIn2", "space_group": "P-62m", "property": "electric field gradients and quadrupole couplings", "method": {"name": "r²SCAN", "program": "dft", "known_error": "In our tests on 74 crystals, none a known magnet or with a U, 83 quadrupole couplings lay typically 10% from the measured ones, but small ones can be far off, and in four salts with nearly degenerate d orbitals Fe's Mössbauer splittings were mostly 1.6 to 3 times too large."}, "notes": ["The gradients are for atoms at rest. Vzz is the tensor's principal value of largest size. A coupling is the size of eQVzz/h, for the isotope's tabulated quadrupole moment Q (Stone, IAEA, INDC(NDS)-0833, 2021). A site's number counts its element's sites in the structure's order.", "Spin–orbit coupling is left out, which can move the gradients at and beside In. In our tests it moved some heavy elements' by next to nothing, and Bi's in Bi₂Se₃ by over half.", "The gradients are those of the magnetic state, whose order, uneven filling of the orbitals or slight distortion can give a site a gradient or an asymmetry that the structure's symmetry forbids. Where it makes a site's atoms differ, the largest is given. An NQR line leaves out the hyperfine field of that order, which would split it.", "The remaining notes are on the crystal's structure and ground state.", "r²SCAN can give a metal moments that are too large, or that the real one lacks, and can choose the wrong order."], "caution": "Some of these results are doubtful; see the notes after them.", "structure": {"cell": {"a": 8.194, "c": 3.553}, "sites": [["Sc", "3f", 0.3859, 0, 0], ["Sc", "3g", 0.7446, 0, 0.5], ["Mn", "1a", 0, 0, 0], ["In", "2d", "1/3", "2/3", 0.5]], "relaxed_in": "r²SCAN", "starting_structure": "a calculated one from the Alexandria database"}, "values": {"sites": {"Sc1": {"Vzz_1e21_V_per_m2": 1.36, "asymmetry": 0.91, "isotope": "45Sc", "quadrupole_coupling_size_MHz": 7.24, "highest_NQR_line_MHz": 1.41}, "Sc2": {"Vzz_1e21_V_per_m2": -0.42, "asymmetry": 0.53, "isotope": "45Sc", "quadrupole_coupling_size_MHz": 2.26, "highest_NQR_line_MHz": 0.47}, "Mn": {"Vzz_1e21_V_per_m2": 4.84, "asymmetry": 0.0, "isotope": "55Mn", "quadrupole_coupling_size_MHz": 38.6, "highest_NQR_line_MHz": 11.6}, "In": {"Vzz_1e21_V_per_m2": 18.9, "asymmetry": 0.0, "Vzz_axis": "along c", "isotope": "115In", "quadrupole_coupling_size_MHz": 353, "highest_NQR_line_MHz": 58.9}}}, "ground_state": {"method": "r²SCAN", "program": "dft", "energy_above_hull_meV_per_atom": 44, "magnetic_order": "ferrimagnetic"}, "notes_on_the_results": {"notes": ["By Löwdin's projections, In's p orbital along the axis of Vzz holds 0.77 electrons, and the two across it 1.10 each on average. These counts move charge from anions to cations, so they compare only between sites with like neighbours, and to about 0.03 electron. In our tests such counts followed large changes of a gradient, but not always those of about 10%.", "At Sc1, Sc2 and Mn, a coarser mesh of k-points may change the gradient by up to a quarter, or by 0.04 × 10²¹ V/m² where it is small.", "Where the asymmetry is near 1, Vzz's sign and axis say little."]}, "run_times": {"this_property": ["r²SCAN single point with electric field gradients, 2 runs (9 atoms, spin-polarised): 59 s (1,152 k-points) and 2.0 min (2,300 k-points) on 16 vCPUs (AMD EPYC).", "r²SCAN single point (9 atoms, 504 k-points, spin-polarised): 1.9 min on 4 vCPUs (AMD EPYC).", "Together these used 55 vCPU-minutes."]}}